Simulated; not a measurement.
{"property": "core-level binding energies and their shifts (XPS)", "surface": "fluorinated α-Al₂O₃(0001), with 15.3 bridging F per nm²", "species": "CH2 (methylene), after a reaction on the surface. It has become CH2F (with F from the slab, bonded to the surface's Al). Within the slab 2 Al–F bonds opened.", "structure_from": "r²SCAN+rVV10 in our DFT code relaxed it, after a search with a learned potential. That search was for the whole adsorbate and met this product on the way, so other products may lie lower, and the barrier to it wasn't calculated. In that functional it lies at -0.34 eV from the clean slab and the free adsorbate.", "series": ["Core levels of the products of the adsorption of CHx on fluorinated α-Al₂O₃(0001), with 15.3 bridging F per nm², changing the number of H", "Core levels of the products of the adsorption of CH2 on α-Al₂O₃(0001), changing how the surface is ended"], "slab": "The slab was cut from the bulk crystal, with 4 Al–O₃–Al layers, of which the lowest is held. Each outer Al and its three O were replaced by three F. Its back has the same ending, which is held too. Here its cell has 42 F, 42 Al, 42 O, C and 2 H in all, on 1.37 nm², which makes 0.73 of the added species per nm².", "definition": "A binding energy is the energy that takes one electron out of that atom's core shell, with the other electrons relaxed and the nuclei held, as in the main line of an X-ray photoelectron spectrum (XPS). It counts from the clean face's vacuum level, with the substrate's own lines held where they are on the clean face, as spectra are aligned in practice. A measured spectrum counts from the sample's Fermi level, and so lies several eV lower, so it's the distances between the lines here, the substrate's included, that compare with one. A shift is this line less the other, so that a positive one is a higher binding energy. Its initial-state part is the change in the depth of the shell's Kohn–Sham level without a hole, and its final-state part is the rest, which is negative where the hole is better screened. Satellites, multiplets and vibrations are left out.", "method": "Plane-wave PAW DFT in VASP 6.6.1, in r²SCAN, HSE06 and PBEsol, all on that one structure, with a cutoff of 450 eV, real-space projectors, Gaussian smearing of 0.05 eV, the Γ point, and the Coulomb kernel cut off across the vacuum. The PAW files are F, Al_GW, O, C and H. Each energy is the difference of two self-consistent total energies, with and without the hole (ΔSCF). The hole is spherical and has no spin, and the rest of the core is frozen. The runs have no spin. The electron leaves the slab. Our own classical correction turns the thin slab, with a hole in every cell, into a thick solid with one hole. It treats the hole as a charge in a layered dielectric (after Komsa and Pasquarello, Phys. Rev. Lett. 110, 095505, 2013), whose permittivity is the slab's own answer to a field in r²SCAN. With a hole the bands' fillings are held, with few or no empty bands, so VASP's warnings of too few bands and of their order are expected. The energy is minimised until a step gains under 3 meV, or for at most 16 steps (twice, if those still gain over 30), in PBEsol from the ground state's orbitals, and then in each other functional from the last one's. That aims at the state which grows out of the ground state, though where the hole pulls an empty level down, electrons can drift into it. Charges are Bader's, from critic2, and count the hole's own. They're only a rough guide to a shift, since a hole makes its atom's basin swell, and the border between two atoms of one element moves easily. So a species' gain of Bader electrons overstates what the hole draws from the slab, most of all where its atom is bonded to the surface. A bond here is a distance within about 0.4 Å of the sum of two covalent radii.", "scale": "The calculation gives only differences, so each functional is made to match one measured line of each element, which no shift depends on: C 1s at 290.84 eV in CH4 gas (as given by Wang and Chong, 2025); Al 2p3/2 at 72.7 eV from the Fermi level in aluminium (as given by Preobrajenski et al., 2021), with HSE06 made to match r²SCAN on AlCl3 gas instead; F 1s at 694.31 eV in HF gas (as given by Beach, 1985); O 1s at 539.9 eV in H2O gas (as given by Ozaki et al., 2016). ", "known_errors": "Our lab check was on OH, water and small molecules on oxides, half of them on TiO₂. r²SCAN missed 14 measured shifts between two lines of one element in one sample by 0.30 eV on average, or 11% of their mean size (HSE06 by 0.31 eV and PBEsol by 0.29 eV), and by 1.1 at most, and had the right sign in 14 of the 14 of 0.2 eV or more. It missed 4 distances between lines of unlike elements by 0.34 eV on average, or 0.16% (HSE06 by 0.26 eV and PBEsol by 0.53 eV), and by 0.5 at most. That met our own marks. It had no case like this one, with such a species on this sort of substrate, so these values' errors may be larger. The scale of Al is set in a metallic crystal, and carries over to other materials less well. On such scales r²SCAN's binding energies of gases were off from measurements by -0.1 to +0.1 eV for Sn, -1.2 to -0.3 eV for Ti, -1.1 to -0.3 eV for Cr, +0.3 to +0.4 eV for Fe and +0.2 to +0.9 eV for Co (at most 0.3%), and no other element was tested. A distance between such a line and another element's has that error too, and shifts between like compounds should be surer. On the molecules by which we chose the PAW files, r²SCAN's shifts differed on average from those of all-electron PySCF, whose whole core relaxes, by 0.05 eV for C (1%; 10 molecules; 0.03 eV in the final-state part alone), 0.15 eV for Al (6%; 6 molecules; 0.09 eV in the final-state part alone), 0.03 eV for F (3%; 8 molecules; 0.01 eV in the final-state part alone) and 0.03 eV for O (2%; 8 molecules; 0.05 eV in the final-state part alone). In tests on a few insulators and semiconductors, a line moved by 0.03 eV on average and 0.16 at most with the holes twice as far apart, at the same coverage (21 holes, in PBEsol); by 0.03 eV on average and 0.10 at most with a thicker slab (9 holes, in PBEsol); by 0.01 eV on average and 0.08 at most with a finer k-mesh (15 holes, in PBEsol); by 0.03 eV on average and 0.13 at most with a cutoff of 600 eV and exact projectors (9 holes, in r²SCAN). Between our thin slabs of one compound, the distance of the substrate's own lines from each other varies by up to about 0.4 eV (0.7 in SrTiO₃). No shift of a surface species from a free molecule was checked against measurements, and such a one also has the error of the face's vacuum level. The lines are for this coverage, and include the field of the species in the other cells. In three PBEsol tests outside metals, a quarter of the coverage moved a line by 0.14 to 0.37 eV, or 14 to 27% of the species' change to the vacuum level. A line also depends on its structure: bonds 0.02 Å shorter moved one molecule's Hf 4f by 0.22 eV.", "substrate": {"about": "Its own lines are of a hole on one atom near the clean slab's middle, which is only 3 Å under its outermost atoms, moved by their initial-state shifts to the mean of that element's atoms there.", "binding_energy_eV": {"Al 2p3/2": {"r²SCAN": 81.38, "HSE06": 81.37, "PBEsol": 81.02}, "O 1s": {"r²SCAN": 538.25, "HSE06": 538.25, "PBEsol": 538.22}}, "electronic_permittivity_in_the_slab's_middle_in_r²SCAN": 2.9, "change_of_the_vacuum_level_from_the_clean_face's_in_r²SCAN_eV": 0.12}, "lines": [{"line": "C 1s", "atom": "C1", "which_is": "C in CH2, bonded to 2 H, and to F and Al of the surface", "atoms_like_it_with_itself": 1, "bond_lengths_ang": {"H": [1.08, 1.1], "surface F": [1.4], "surface Al": [2.07]}, "height_over_the_clean_face's_outermost_heavy_atom_ang": 0.7, "binding_energy_eV": {"r²SCAN": 291.79, "HSE06": 291.87, "PBEsol": 291.81}, "shifts": [{"from": "free CH4's C bonded to 4 H", "eV": {"r²SCAN": 0.95, "HSE06": 1.03, "PBEsol": 0.97}, "initial-state_part_in_r²SCAN_eV": 2.7, "final-state_part_in_r²SCAN_eV": -1.75}], "in_r²SCAN": {"bader_charge_without_and_with_the_hole_e": [-0.26, -0.75], "species'_gain_of_bader_electrons_with_the_hole": 0.61, "correction_for_the_hole's_images_already_included_eV": 2.17}}, {"line": "Al 2p3/2", "atom": "Al2", "which_is": "surface Al bonded to 2 F and 3 O, and to C of the species", "atoms_like_it_with_itself": 1, "bond_lengths_ang": {"F": [1.76, 1.79], "O": [1.93, 1.94, 1.99], "species C": [2.07]}, "height_over_the_clean_face's_outermost_heavy_atom_ang": -0.8, "binding_energy_eV": {"r²SCAN": 81.25, "HSE06": 81.24, "PBEsol": 80.9}, "shifts": [{"from": "the substrate's own line", "eV": {"r²SCAN": -0.13, "HSE06": -0.13, "PBEsol": -0.12}, "initial-state_part_in_r²SCAN_eV": -0.25, "final-state_part_in_r²SCAN_eV": 0.12}], "in_r²SCAN": {"bader_charge_without_and_with_the_hole_e": [2.49, 2.85], "correction_for_the_hole's_images_already_included_eV": 2.01}}, {"line": "F 1s", "atom": "F3", "which_is": "surface F bonded to C of the species", "atoms_like_it_with_itself": 1, "bond_lengths_ang": {"species C": [1.4]}, "height_over_the_clean_face's_outermost_heavy_atom_ang": 1.7, "binding_energy_eV": {"r²SCAN": 691.63, "HSE06": 691.6, "PBEsol": 691.71}, "in_r²SCAN": {"bader_charge_without_and_with_the_hole_e": [-0.65, 0.07], "correction_for_the_hole's_images_already_included_eV": 2.26}}, {"line": "Al 2p3/2", "atom": "Al4", "which_is": "surface Al bonded to 2 F and 3 O", "atoms_like_it_with_itself": 1, "bond_lengths_ang": {"F": [1.82, 1.86], "O": [1.86, 1.88, 1.89]}, "height_over_the_clean_face's_outermost_heavy_atom_ang": -1.1, "binding_energy_eV": {"r²SCAN": 81.83, "HSE06": 81.85, "PBEsol": 81.45}, "shifts": [{"from": "the substrate's own line", "eV": {"r²SCAN": 0.45, "HSE06": 0.48, "PBEsol": 0.43}, "initial-state_part_in_r²SCAN_eV": 0.36, "final-state_part_in_r²SCAN_eV": 0.09}], "in_r²SCAN": {"bader_charge_without_and_with_the_hole_e": [2.51, 2.85], "correction_for_the_hole's_images_already_included_eV": 1.98}}], "agreement_of_the_functionals": {"shifts_whose_sign_they_agree_on": 3, "shifts_whose_sign_they_disagree_on": 0, "their_mean_span": "0.05 eV, or 10% of the shifts' mean size"}, "clean_face's_top_atoms'_binding_energies_in_r²SCAN_eV": ["F bonded to 2 Al, 0.0 Å deep: 693.02", "Al bonded to 3 F and 3 O, 0.8 Å deep: 81.78"], "structure": {"about": "In Å, with z along the outward normal. The atoms with lines are numbered, and the rest of the species and the slab's nearest atoms follow.", "cell_ang": [[12.576, 0.0, 0.0], [-6.288, 10.891, 0.0], [0.0, 0.0, 19.0]], "atoms": ["C1 0.00 0.00 0.00", "Al2 1.07 0.99 -1.47", "F3 0.85 -0.50 1.00", "Al4 0.20 -1.57 -1.84", "H -0.95 -0.52 0.09", "H -0.29 1.00 0.35", "F 2.64 0.72 -0.71", "F 0.68 2.60 -0.77", "F 1.50 -2.19 -0.72", "O 1.36 -0.43 -2.74", "F -0.99 -2.48 -0.73", "O -1.38 -1.12 -2.74", "O 0.60 -3.17 -2.78", "O -0.31 1.48 -2.73", "O 2.20 1.97 -2.78", "F -3.00 -0.65 -0.70", "F -1.87 2.28 -0.70", "Al 1.10 1.02 -4.10", "Al 1.99 -3.66 -1.55", "Al -2.51 -2.12 -1.55", "Al 3.78 1.54 -1.86", "Al -0.69 3.11 -1.87", "Al 2.89 -1.06 -3.58", "O 3.10 -2.69 -2.78", "Al -1.60 0.50 -3.58", "Al -0.70 -4.17 -3.59", "O -2.23 -3.54 -2.79", "F 3.66 2.98 -0.71", "Al 1.99 3.60 -3.59", "O 1.77 -2.01 -4.95"]}, "run_times": ["the ground state of a slab in VASP, in PBEsol and then r²SCAN and then HSE06, with its answer to a field (129 atoms): 1,139 s on 16 vCPUs (Intel Xeon).", "a core hole of a slab in VASP, in PBEsol and then r²SCAN and then HSE06, 4 runs (129 atoms): 698 to 1,004 s each on 16 vCPUs (AMD EPYC)."]}